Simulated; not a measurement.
{"material": "In(101) on Nb₂O₅(111) (B-type pentoxide structure)", "family": "metal films on oxides and halides", "design": {"metal": "In(101)", "substrate": "Nb2O5(111)"}, "interface": "In(101) on Nb₂O₅(111) (B-type pentoxide structure)", "metal_structure": "body-centred tetragonal", "model": "A clean film on a clean face, at 0 K. It is strained to a common cell with at least six of its atoms to a layer, and never to a smaller one or a multiple of that, even where the two lattices match, so it usually meets the face at many different sites. The work of adhesion is the work to part them, or twice the metal's surface energy if that is less. The contact angle follows from it by the Young–Dupré equation.", "method": "r²SCAN+rVV10 with PAW at 450 eV, in the DFT code. The learned potential PET-MAD searched for the face's reconstruction and the film's placing, and DFT relaxed the lowest that it found, with the ceramic's lower half held and the film's outer layers rigid. There is no dipole correction. Each material's crystal and surface energy, and an insulator's band edges, were calculated once beforehand, and aren't among this design's timed runs.", "check_against_measurements": {"summary": "The work of adhesion was compared with published wetting, mostly read at second hand (Harding 1970, Ogino 1973, Li 1992, Gladkikh 2015, and others). Nearly all is of liquid drops, whose works were divided by 0.78, the median ratio of the liquids' measured tensions to the calculated surface energies. On 46 pairs, changes were 0.73 J/m² off, against 0.84 for predicting none, but changes of substrate alone were no better than predicting none, and Fe, Co and Ni on silica came out about 1 J/m² too low. So the least change is supported only for a change of metal. A single contact angle, fitted to all pairs, does better, at 0.60. Pairs that reacted in the laboratory were left out, though some are allowed here, such as Ti on MgO. The angle was not scored, and the height and the barrier are unchecked. Three pairs that were found later, on Y₂O₃ and BaTiO₃, were missed by 0.4 to 0.6 J/m², and leave those figures nearly as they are. Only 16 of the listed crystals were compared, so the rest are unchecked, as are films of Sb, Bi and compounds.", "properties": {"work of adhesion": {"bar": "missed, with an error in a change of 0.73 J/m² where at most 0.45 was allowed, and 73% of signs right where 80% were needed", "least_change_taken_as_resolved": "0.8 J/m²"}}, "failed": {"a work of adhesion's change between two substrates": "an error in a change of 0.68 J/m², against a bar of 0.45 and 0.60 for predicting no change"}}, "known_limit": "The work to part is the strained film's, while the metal's surface energy is the unstrained one. The contact angle, the cap on the work of adhesion and any interface energy therefore mix the two, and may be biased where the strain changes the film's area by over 5%, as it does in this cell. The size of that bias wasn't calculated.", "warnings": ["A barrier below about 1 eV may be no barrier at all, since r²SCAN's Fermi level stops near its own conduction edge, which lies up to 0.8 eV below HSE06's.", "There is no Hubbard U, and no spin unless the metal is a magnet, so electrons that pass to the oxide's cations are poorly described."], "work_of_adhesion_J_per_m2": 0.49, "work_to_part_J_per_m2": 0.49, "work_to_part_before_sides_relax_J_per_m2": 0.81, "work_to_part_by_PET_MAD_J_per_m2": 0.35, "given_back_as_sides_relax_J_per_m2": {"film": 0.09, "ceramic": 0.23}, "contact_angle_degrees": 93, "metal_surface_energy_J_per_m2": 0.52, "ceramic_surface_energy_mean_of_both_faces_J_per_m2": 0.99, "first_layer_above_highest_ceramic_atom_angstrom": 2.11, "first_layer_to_nearest_ceramic_atom": {"In–O": {"least_angstrom": 2.26, "mean_angstrom": 2.95, "film_atoms": 10, "film_atoms_near_the_least": 2, "near_means_within_angstrom": 0.35}, "In–Nb": {"least_angstrom": 3.15, "mean_angstrom": 3.62, "film_atoms": 10, "film_atoms_near_the_least": 4, "near_means_within_angstrom": 0.35}}, "in_the_top_angstrom_of_a_cell_of_the_bare_face": "5 O and 2 Nb", "area_angstrom2": 100.8, "film_principal_strains": [0.0459, 0.0144], "angle_as_laid_between_film_shortest_in_plane_bond_and_face_shortest_repeat_degrees": 62.7, "k_mesh": [4, 2, 1], "electron_barrier_with_HSE06_edges_eV": 0.46, "ceramic_HSE06_gap_on_its_mesh_eV": 4.18, "barrier_range_over_the_middle_atoms_eV": 0.32, "barrier_definition": "The bulk's HSE06 conduction edge, lined up on the electrostatic potential at the slab's middle atoms, less the slab's r²SCAN+rVV10 Fermi level. The range is the span of those atoms' line-ups. That span is between single sites of a thin, relaxed slab, and isn't the mean's error. In 173 test designs the innermost atoms alone moved the mean by at most about 0.25 eV.", "bulk_HSE06_and_r2SCAN_edges_seconds_on_16_CPUs": 34, "crystals": ["Nb₂O₅ is indexed in C2/c, with a = 12.775 Å, b = 4.868 Å, c = 5.549 Å, β = 105.1°, as DFT relaxed it. It started from the Crystallography Open Database's entry 1528678, which PET-MAD relaxed first."], "structure_relaxed_by_PET_MAD": {"cell_angstrom": [[6.835, 0.0, 0.0], [-0.772, 14.743, 0.0], [0.0, 0.0, 30.919]], "elements": ["O", "O", "O", "O", "O", "O", "O", "O", "Nb", "Nb", "Nb", "Nb", "O", "O", "O", "O", "Nb", "Nb", "Nb", "Nb", "O", "O", "O", "O", "O", "O", "O", "O", "O", "O", "O", "O", "O", "O", "O", "O", "Nb", "Nb", "Nb", "Nb", "O", "O", "O", "O", "Nb", "Nb", "Nb", "Nb", "O", "O", "O", "O", "O", "O", "O", "O", "O", "O", "O", "O", "O", "O", "O", "O", "Nb", "Nb", "Nb", "Nb", "O", "O", "O", "O", "Nb", "Nb", "Nb", "Nb", "O", "O", "O", "O", "O", "O", "O", "O", "In", "In", "In", "In", "In", "In", "In", "In", "In", "In", "In", "In", "In", "In", "In", "In", "In", "In", "In", "In", "In", "In", "In", "In", "In", "In", "In", "In", "In", "In", "In", "In", "In", "In", "In", "In", "In", "In", "In", "In"], "positions_angstrom": [[2.577, 1.034, 5.5], [2.191, 8.405, 5.5], [-0.389, 14.46, 5.932], [-0.003, 7.089, 5.932], [0.567, 2.934, 6.226], [0.181, 10.305, 6.226], [4.447, 2.813, 6.386], [4.061, 10.184, 6.386], [2.459, 2.632, 6.434], [2.073, 10.003, 6.434], [2.106, 6.618, 6.453], [1.72, 13.99, 6.453], [2.406, 4.895, 5.97], [2.02, 12.266, 5.97], [5.759, 5.018, 7.196], [5.373, 12.39, 7.196], [5.933, 3.211, 7.415], [5.547, 10.582, 7.415], [5.808, 6.946, 7.417], [5.422, 14.318, 7.417], [3.912, 7.046, 7.075], [3.526, 14.417, 7.075], [1.11, 6.429, 7.998], [0.724, 13.801, 7.998], [2.33, 2.026, 8.12], [1.944, 9.398, 8.12], [6.578, 1.318, 8.31], [6.192, 8.69, 8.31], [0.539, 3.811, 9.027], [0.153, 11.182, 9.027], [4.784, 3.158, 9.089], [4.398, 10.53, 9.089], [5.743, 6.174, 9.51], [5.357, 13.545, 9.51], [2.858, 5.498, 9.834], [2.472, 12.87, 9.834], [0.945, 5.501, 9.843], [0.559, 12.872, 9.843], [1.108, 1.869, 9.9], [0.722, 9.241, 9.9], [1.449, 0.139, 10.266], [1.063, 7.511, 10.266], [4.326, 0.739, 10.394], [3.94, 8.11, 10.394], [4.304, 6.365, 10.733], [3.915, 13.741, 10.742], [4.464, 2.742, 10.785], [4.066, 10.11, 10.772], [2.544, 2.721, 10.835], [2.15, 10.115, 10.84], [6.459, 2.12, 11.153], [6.069, 9.494, 11.121], [0.576, 5.056, 11.607], [0.198, 12.434, 11.605], [4.832, 4.438, 11.698], [4.465, 11.799, 11.687], [5.599, 6.925, 12.333], [5.217, 14.321, 12.345], [3.007, 6.268, 12.488], [2.619, 13.514, 12.485], [4.387, 1.833, 12.94], [4.025, 9.201, 12.842], [1.482, 1.323, 13.26], [1.122, 8.663, 13.047], [6.376, 1.271, 13.229], [6.016, 8.634, 13.172], [6.268, 5.019, 13.212], [5.874, 12.357, 13.19], [6.459, 3.259, 13.679], [6.097, 10.603, 13.624], [2.713, 3.75, 14.264], [2.349, 10.953, 14.525], [2.982, 1.882, 14.162], [2.587, 9.186, 14.003], [2.827, 5.754, 14.161], [2.438, 13.077, 14.183], [0.85, 5.72, 14.27], [0.451, 13.018, 14.298], [4.762, 5.412, 14.505], [4.403, 12.782, 14.481], [6.168, 0.757, 14.943], [5.827, 8.192, 14.884], [2.487, 14.812, 14.967], [2.84, 7.598, 15.036], [10.013, 24.805, 17.728], [8.681, 19.939, 18.06], [11.754, 22.54, 17.028], [12.93, 26.049, 17.262], [8.756, 27.507, 17.837], [9.83, 17.0, 17.16], [11.482, 19.649, 16.711], [7.804, 22.778, 17.691], [11.345, 28.583, 16.351], [6.773, 17.523, 16.789], [10.392, 28.192, 20.198], [9.847, 22.176, 20.05], [11.686, 25.077, 20.184], [6.673, 28.117, 20.034], [8.943, 16.084, 19.984], [10.63, 18.882, 20.179], [12.964, 21.785, 20.16], [7.975, 24.983, 20.131], [12.244, 16.016, 19.063], [6.923, 18.628, 20.118], [7.739, 26.681, 22.72], [7.364, 20.784, 22.72], [9.26, 23.733, 22.72], [11.157, 26.681, 22.72], [6.99, 14.887, 22.72], [8.886, 17.836, 22.72], [10.782, 20.784, 22.72], [12.678, 23.733, 22.72], [10.407, 14.887, 22.72], [12.304, 17.836, 22.72], [9.558, 25.794, 25.419], [9.183, 19.897, 25.419], [11.079, 22.845, 25.419], [6.14, 25.794, 25.419], [8.036, 28.742, 25.419], [10.704, 16.948, 25.419], [12.6, 19.897, 25.419], [7.661, 22.845, 25.419], [11.454, 28.742, 25.419], [7.287, 16.948, 25.419]]}, "structure_relaxed_by_DFT": {"cell_angstrom": [[6.835, 0.0, 0.0], [-0.772, 14.743, 0.0], [0.0, 0.0, 30.919]], "elements": ["O", "O", "O", "O", "O", "O", "O", "O", "Nb", "Nb", "Nb", "Nb", "O", "O", "O", "O", "Nb", "Nb", "Nb", "Nb", "O", "O", "O", "O", "O", "O", "O", "O", "O", "O", "O", "O", "O", "O", "O", "O", "Nb", "Nb", "Nb", "Nb", "O", "O", "O", "O", "Nb", "Nb", "Nb", "Nb", "O", "O", "O", "O", "O", "O", "O", "O", "O", "O", "O", "O", "O", "O", "O", "O", "Nb", "Nb", "Nb", "Nb", "O", "O", "O", "O", "Nb", "Nb", "Nb", "Nb", "O", "O", "O", "O", "O", "O", "O", "O", "In", "In", "In", "In", "In", "In", "In", "In", "In", "In", "In", "In", "In", "In", "In", "In", "In", "In", "In", "In", "In", "In", "In", "In", "In", "In", "In", "In", "In", "In", "In", "In", "In", "In", "In", "In", "In", "In", "In", "In"], "positions_angstrom": [[2.577, 1.034, 5.5], [2.191, 8.405, 5.5], [-0.389, 14.46, 5.932], [-0.003, 7.089, 5.932], [0.567, 2.934, 6.226], [0.181, 10.305, 6.226], [4.447, 2.813, 6.386], [4.061, 10.184, 6.386], [2.459, 2.632, 6.434], [2.073, 10.003, 6.434], [2.106, 6.618, 6.453], [1.72, 13.99, 6.453], [2.406, 4.895, 5.97], [2.02, 12.266, 5.97], [5.759, 5.018, 7.196], [5.373, 12.39, 7.196], [5.933, 3.211, 7.415], [5.547, 10.582, 7.415], [5.808, 6.946, 7.417], [5.422, 14.318, 7.417], [3.912, 7.046, 7.075], [3.526, 14.417, 7.075], [1.11, 6.429, 7.998], [0.724, 13.801, 7.998], [2.33, 2.026, 8.12], [1.944, 9.398, 8.12], [6.578, 1.318, 8.31], [6.192, 8.69, 8.31], [0.539, 3.811, 9.027], [0.153, 11.182, 9.027], [4.784, 3.158, 9.089], [4.398, 10.53, 9.089], [5.743, 6.174, 9.51], [5.357, 13.545, 9.51], [2.858, 5.498, 9.834], [2.472, 12.87, 9.834], [0.945, 5.501, 9.843], [0.559, 12.872, 9.843], [1.108, 1.869, 9.9], [0.722, 9.241, 9.9], [1.449, 0.139, 10.266], [1.063, 7.511, 10.266], [4.326, 0.739, 10.394], [3.94, 8.11, 10.394], [4.3, 6.376, 10.758], [3.912, 13.751, 10.752], [4.457, 2.752, 10.804], [4.069, 10.119, 10.8], [2.536, 2.728, 10.83], [2.148, 10.099, 10.833], [6.468, 2.13, 11.111], [6.081, 9.496, 11.118], [0.574, 5.073, 11.579], [0.181, 12.444, 11.578], [4.851, 4.433, 11.661], [4.459, 11.802, 11.663], [5.608, 6.942, 12.323], [5.221, 14.318, 12.311], [3.019, 6.232, 12.433], [2.615, 13.601, 12.399], [4.412, 1.874, 12.852], [4.01, 9.242, 12.841], [1.493, 1.318, 13.28], [1.11, 8.653, 13.304], [6.408, 1.275, 13.21], [6.016, 8.65, 13.22], [6.26, 5.032, 13.232], [5.852, 12.397, 13.223], [6.492, 3.262, 13.631], [6.101, 10.632, 13.619], [2.707, 3.725, 14.299], [2.299, 11.082, 14.284], [3.039, 1.884, 14.14], [2.649, 9.259, 14.13], [2.831, 5.724, 14.128], [2.422, 13.11, 14.095], [0.847, 5.75, 14.232], [0.43, 13.119, 14.23], [4.775, 5.379, 14.44], [4.37, 12.798, 14.422], [6.078, 0.823, 14.906], [5.62, 8.236, 14.895], [2.515, 14.826, 14.932], [2.964, 7.481, 14.998], [9.304, 25.186, 17.171], [8.186, 19.958, 17.48], [10.667, 22.365, 16.817], [12.496, 25.854, 17.164], [7.976, 28.098, 17.47], [9.859, 16.906, 17.189], [11.643, 19.47, 16.843], [6.969, 22.953, 17.36], [11.122, 28.716, 16.584], [6.639, 16.89, 16.96], [9.785, 27.447, 19.779], [9.057, 21.904, 19.775], [11.242, 24.356, 19.699], [6.023, 27.757, 19.82], [8.706, 15.648, 19.718], [10.377, 18.858, 19.756], [12.506, 21.38, 19.756], [7.62, 24.884, 19.802], [12.005, 15.854, 19.616], [7.063, 18.479, 19.838], [7.819, 26.669, 22.324], [7.444, 20.772, 22.324], [9.34, 23.72, 22.324], [11.237, 26.669, 22.324], [7.069, 14.874, 22.324], [8.966, 17.823, 22.324], [10.862, 20.772, 22.324], [12.758, 23.72, 22.324], [10.487, 14.874, 22.324], [12.383, 17.823, 22.324], [9.637, 25.781, 25.024], [9.263, 19.884, 25.024], [11.159, 22.833, 25.024], [6.22, 25.781, 25.024], [8.116, 28.73, 25.024], [10.784, 16.936, 25.024], [12.68, 19.884, 25.024], [7.741, 22.833, 25.024], [11.534, 28.73, 25.024], [7.366, 16.936, 25.024]]}, "run_times": ["search of a film's placings with PET-MAD (124 atoms): 169 s on 16 vCPUs (Intel Xeon).", "r²SCAN+rVV10 relaxation of a slab, 5 runs (40 to 124 atoms): 106 to 1,841 s each on 16 vCPUs (AMD EPYC, Intel Xeon).", "r²SCAN+rVV10 levels of a slab (124 atoms): 110 s on 16 vCPUs (AMD EPYC)."]}